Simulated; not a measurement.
{"formula": "CuInO2", "space_group": "R-3m", "property": "relaxed structure and ground state", "method": {"name": "MS2", "program": "VASP 6.6.1", "in_general": "The crystal is relaxed with density functional theory in VASP, a plane-wave PAW code, using MS2, a meta-GGA functional, with spin. DFT starts from a learned potential's guess (PET-MAD or PET-OMat) where that lies near the starting structure, and from the starting structure too where the guess goes far. A few collinear magnetic orders are tried wherever a moment survives, and the relaxation keeps the starting symmetry unless such an order lowers it. All this is at 0 K, for perfectly ordered crystals, without zero-point energy, spin–orbit coupling, a Hubbard U or long-range dispersion forces. VASP gives the energies, forces and stresses, and our own optimiser moves the atoms and the cell, with the stress corrected for the finite cutoff. In our tests, runs on one structure settled in states up to 0.17 eV per atom apart, and volumes were up to 8% too small."}, "values": {"volume_Å3_per_atom": 13.69, "density_g_per_cm3": 6.38, "formation_energy_eV_per_atom": -1.148, "band_gap_eV": 0.37, "least_direct_gap_eV": 1.18, "magnetic_order": "none"}, "structure": {"cell": {"a": 3.315, "c": 17.269}, "sites": [["Cu", "3a", 0, 0, 0], ["In", "3b", 0, 0, 0.5], ["O", "6c", 0, 0, 0.1058]], "relaxed_in": "MS2", "starting_structure": "a measured one from the Crystallography Open Database", "before_relaxation": {"space_group": "R-3m", "cell": {"a": 3.292, "c": 17.388}, "sites": [["Cu", "3a", 0, 0, 0], ["In", "3b", 0, 0, 0.5], ["O", "6c", 0, 0, 0.1061]]}}, "measured": ["Measured at an unlisted temperature: a = 3.292 Å and c = 17.388 Å (Shimode et al., Journal of Solid State Chemistry 151, 16, 2000; COD 1521924). The relaxed volume is 0.7% larger. In the measured cell, the relaxed fractional coordinates put every atom within 0.01 Å of its measured place."], "notes_on_the_results": {"notes": ["Relaxed CuInO₂: space group R-3m, 4 atoms in the primitive cell, 13.69 Å³ per atom, 6.38 g/cm³", "Neighbours: Cu has 2 O at 1.83 Å (180° apart). In has 6 O at 2.18 Å [InO₆ octahedron, angles 81 to 99°]. O has 1 Cu at 1.83 Å and 3 In at 2.18 Å. The shortest Cu–Cu distance is 3.31 Å, In–In 3.31 Å and Cu–In 3.46 Å.", "Formation energy: −1.148 eV per atom, from fcc Cu (space group Fm-3m), tetragonal In (space group I4/mmm) and O₂ molecules.", "Magnetism: no moments. No lower state came from starting with parallel or opposed spins.", "Band gap (MS2): 0.37 eV, indirect, from a point near k = (0.29, 0.36, 1) to Γ. The least direct gap is 1.18 eV, at Γ. Here k is in the reciprocal axes of the conventional cell."]}, "run_times": {"this_calculation": ["VASP, MS2 single point, 5 runs: from 51 s (4 atoms, 196 k-points, light settings) to 6.9 min (8 atoms, 100 k-points, spin-polarised, light settings) on 4 vCPUs (AMD EPYC), summing to 12 min.", "The learned potential PET-OMat, finite-difference Hessian to precondition DFT's relaxation (4 atoms): 10 s on 4 vCPUs (AMD EPYC).", "VASP, MS2 relaxation (4 atoms, 196 k-points, 3 steps): 3.5 min on 4 vCPUs (Intel Xeon).", "VASP, MS2 single point with band energies (4 atoms, 392 k-points, bands at 241 k-points): 11 min on 4 vCPUs (AMD EPYC).", "Together these used 1.8 vCPU-hours."]}}